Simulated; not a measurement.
{"formula": "As2Te2S", "space_group": "R-3m", "property": "band gap", "method": {"name": "HSE06, without phonons or spin–orbit coupling, but for the values that name the coupling", "program": "dft", "known_error": "In our tests on 150 semiconductors to which it gave 1 to 4 eV, HSE06 missed the measured gap by 0.3 eV on average, and was up to about 1 eV too narrow in ionic ones."}, "notes": ["HSE06's band edges were sought on its k-mesh, at points where the ground state's bands lie at or near their edges, and where its own levels pointed to a narrower gap. So a place that symmetry doesn't fix is usually taken from those bands, and is only rough.", "The change that spin–orbit coupling makes to the gap is from HSE06 made self-consistent with it.", "In our tests on 16 gaps under 4 eV, HSE06 with the coupling was 0.2 eV narrower than measured on average, and it can be 1 eV narrower in an ionic crystal.", "Coordinates of k are in the reciprocal axes of the conventional cell."], "values": {"band_gap_eV": 1.01, "gap_type": "indirect", "valence_top_at": "near k = (0.2, 0.02, 1.5)", "conduction_bottom_at": "Γ", "least_direct_gap_eV": 1.07, "least_direct_gap_at": "Γ", "band_gap_with_spin_orbit_eV": 0.82, "gap_type_with_spin_orbit": "indirect, but nearly direct", "least_direct_gap_with_spin_orbit_eV": 0.84}, "structure": {"cell": {"a": 3.903, "c": 29.141}, "sites": [["As", "6c", 0, 0, 0.3867], ["Te", "6c", 0, 0, 0.2241], ["S", "3a", 0, 0, 0]], "relaxed_in": "r²SCAN+rVV10", "starting_structure": "a calculated one from the Alexandria database"}, "ground_state": {"method": "r²SCAN+rVV10", "program": "dft", "energy_above_hull_meV_per_atom": 31, "band_gap_eV": 0.76, "band_gap_with_spin_orbit_eV": 0.58, "magnetic_order": "none"}, "run_times": {"this_property": ["HSE06 single point with band energies, 2 runs (5 atoms): 11 s (49 k-points, bands at 2 k-points) and 64 s (121 k-points, bands at 7 k-points) on 16 vCPUs.", "HSE06+SOC single point with band energies (5 atoms, 49 k-points, bands at 2 k-points): 47 s on 16 vCPUs (AMD EPYC).", "Together these used 33 vCPU-minutes."]}}